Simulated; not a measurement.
{"material": "amorphous SiO₂/largely crystalline HfO₂ with an oxide layer of 75% Al and 25% Ac", "family": "dipole layers between amorphous silica and largely crystalline hafnia", "design": {"dopant": "Ac", "codopant": "Al", "share": 75}, "added_cations_1e14_per_cm2": {"Ac": 1.81, "Al": 5.44}, "method": "Learned potentials made this structure. NEP89 quenched the two films, and PET-MAD relaxed them, and then, with every mass set to 25 u, melted the middle of the stack at 5000 K, held it at 3200 K for 4.5 ps, cooled it to 1400 K in 9 ps and then to 100 K, and relaxed it. r²SCAN at 500 eV (PAW, Γ point, dipole correction) then relaxed it for up to 12 steps, towards 0.12 eV/Å. Atoms tagged 0 stayed where the potentials put them, and those tagged 2 moved as one body. The undoped stacks' and crystalline oxides' values were calculated beforehand in the DFT code, with the same PAW files. A threshold shift is the vacuum step of a blank, which is the same stack with a layer of HfO₂, less this stack's.", "check_against_measurements": "This method missed its check: for six elements, differences between mean shifts were 0.32 V off, where 0.25 was allowed and predicting no change gives 0.44. That supports a large change's direction, and not its size. The other quantities are unchecked. No measured shift was compared for Ac. Measured with Al alone, in other stacks: +40 mV for each 10¹⁴/cm² (Suarez-Segovia et al., IEEE Electron Device Letters), and +0.12 V for 0.56 nm of its oxide (Zheng et al., IEEE Transactions on Electron Devices, 2022).", "limits": "There is no silicon channel, gate metal or fixed charge, and the layer was put at the interface by hand. The potentials have no explicit long-range electrostatics. PET-MAD's energies favour large dipoles more than r²SCAN's do, so it probably exaggerates differences between layers. The slab's free faces can set its gap. The melt's height is fixed by an assumed volume for each oxide, which the added thickness mostly repeats.", "note": "This is one small glass. Its step scatters from glass to glass by 0.6 to 1.2 V, depending on the layer, so only the mean of many is a prediction. A state's shares are as the DFT code divides it among the atoms, and another division would give other shares.", "zero_of_the_shifts": "The blank only adds HfO₂ to HfO₂, which should shift nothing, yet its vacuum step lies 0.26 ± 0.05 V from that of the stack with no layer, for an unknown cause. So the zero of these shifts is unsure by about that much, and those from the blank were mostly more negative than the measured ones. This layer's mean shift is negative from the blank and positive from the stack with no layer, so the calculation doesn't show which way it moves a threshold.", "threshold_shift_of_all_cells_V": {"mean": -0.082, "standard_error": 0.082, "cells": 128, "mean_from_the_stack_with_no_layer": 0.183}, "r2SCAN": {"vacuum_step_hafnia_less_silica_eV": -1.259, "slab_gap_eV": 4.508, "highest_filled_state_shares": {"O": 0.93, "Si": 0.02, "Hf": 0.0, "Ac": 0.04, "Al": 0.01}, "lowest_empty_state_shares": {"O": 0.39, "Si": 0.0, "Hf": 0.61, "Ac": 0.0, "Al": 0.0}, "threshold_shift_V": 0.712, "largest_force_left_eV_per_angstrom": 0.107, "dopants": {"Ac": {"effective_coordination_number": 4.61, "oxygen_bond_angstrom": 2.48, "share_of_its_oxygens_on_Si": 0.6, "share_of_its_oxygens_on_Hf": 0.3}, "Al": {"effective_coordination_number": 4.23, "oxygen_bond_angstrom": 1.799, "share_of_its_oxygens_on_Si": 0.33, "share_of_its_oxygens_on_Hf": 0.71}}, "Si_O_Si_bridges": 42, "oxygens_on_one_Si": 12, "O_O_bonds": 0}, "structure_from_the_learned_potentials": {"cell_angstrom": [10.5, 10.5, 29.0], "elements": "O O Si Si O O O O O Si O O O Si Si Si O O Si O Si O O Si O Si O Si O O O O O O O Si Si O Si O Si Si Si O O O Si Si O Si O O O O Si O O Si O O O O O O Si O O O O O Si O Hf O O O O Hf Hf Hf O O O O O Hf O Hf O Hf O O O O Hf Hf O O Hf O O O Hf Hf Hf O O O O Hf O O Hf O O Hf Hf O O O O O O O O Hf O Hf O O O O Hf O O O Hf Hf O Hf O O Hf O Ac O Al O O Al O O O Al Al O Al O O O Ac O Al O", "tags": "01011100010100111110101100111011011000000010000101000001101110110101001122121222111121212111222212121112122211222112112212211112111212212221121211111111111111111111", "positions_angstrom": [[4.548, 9.423, 6.378], [9.865, 3.455, 9.459], [1.286, 8.733, 8.988], [0.372, 2.266, 9.922], [3.046, 2.534, 13.266], [3.521, 1.17, 10.873], [8.358, 1.677, 8.549], [8.595, 7.397, 7.842], [8.01, 4.345, 7.654], [5.277, 6.505, 10.138], [7.079, 8.586, 5.889], [1.518, 2.794, 10.955], [4.397, 6.359, 8.765], [4.321, 5.8, 7.269], [5.262, 7.606, 15.355], [2.446, 1.887, 11.962], [8.742, 8.617, 10.181], [8.197, 2.365, 13.803], [9.255, 6.083, 12.044], [0.946, 1.65, 8.531], [9.338, 7.325, 9.34], [2.76, 8.645, 8.3], [5.903, 1.255, 9.777], [5.51, 4.536, 11.408], [8.089, 6.135, 5.663], [7.242, 4.876, 6.309], [7.307, 9.776, 12.334], [4.466, 2.024, 9.847], [5.601, 8.35, 13.987], [6.336, 0.711, 5.407], [4.495, 5.838, 11.489], [2.549, 7.774, 12.621], [6.229, 2.314, 7.446], [4.17, 8.333, 16.265], [6.443, 5.312, 10.271], [0.662, 1.818, 6.92], [0.393, 9.435, 6.313], [3.767, 2.085, 8.38], [6.037, 2.273, 5.848], [2.039, 2.406, 6.344], [8.977, 3.139, 8.118], [6.831, 1.205, 8.447], [0.478, 10.347, 11.474], [0.237, 0.528, 6.014], [6.647, 10.227, 7.826], [4.456, 2.57, 5.708], [3.451, 2.866, 6.963], [8.493, 8.835, 11.808], [1.895, 8.942, 5.871], [1.511, 6.943, 13.44], [9.952, 2.892, 6.835], [6.951, 3.549, 5.337], [3.434, 4.455, 7.245], [9.718, 8.455, 5.72], [8.378, 7.651, 6.255], [4.669, 3.407, 10.607], [0.285, 6.306, 12.578], [3.227, 8.516, 6.726], [9.961, 9.428, 12.278], [10.176, 1.017, 10.701], [1.607, 0.531, 12.43], [3.613, 6.975, 6.398], [6.21, 3.941, 12.739], [5.596, 8.027, 10.378], [6.135, 9.835, 6.328], [9.175, 6.08, 10.398], [0.512, 7.299, 9.164], [8.644, 4.783, 12.778], [0.296, 9.447, 7.926], [5.799, 5.492, 6.703], [7.617, 3.846, 13.636], [1.43, 9.509, 10.398], [1.409, 0.209, 22.133], [5.243, 8.963, 21.654], [1.867, 0.174, 16.182], [0.04, 0.213, 23.606], [9.179, 7.19, 19.319], [9.246, 1.959, 23.234], [1.408, 7.209, 22.132], [9.246, 8.958, 23.236], [1.093, 3.784, 20.066], [10.081, 4.443, 15.525], [0.913, 2.037, 18.291], [9.59, 10.441, 15.002], [5.289, 7.212, 23.612], [0.246, 9.326, 15.989], [8.1, 0.209, 23.662], [5.195, 5.489, 19.454], [2.52, 1.959, 21.85], [10.249, 5.435, 19.634], [1.223, 10.465, 19.957], [6.205, 0.306, 19.972], [0.041, 7.212, 23.607], [8.1, 3.71, 23.661], [3.993, 8.958, 23.237], [6.657, 7.209, 22.138], [6.864, 9.138, 18.136], [10.493, 5.465, 21.649], [0.104, 8.777, 19.495], [7.768, 1.96, 21.85], [7.266, 4.31, 15.184], [9.069, 0.94, 19.544], [8.149, 7.614, 17.623], [1.408, 3.709, 22.133], [5.382, 8.864, 19.522], [8.1, 7.208, 23.663], [5.289, 0.211, 23.611], [7.769, 5.46, 21.849], [6.322, 1.909, 17.933], [2.187, 0.319, 18.189], [7.771, 8.959, 21.85], [5.289, 3.711, 23.612], [3.992, 5.459, 23.238], [1.104, 7.101, 20.012], [7.981, 5.498, 17.423], [3.993, 1.958, 23.239], [9.03, 3.821, 17.052], [9.732, 7.402, 16.409], [10.494, 8.964, 21.65], [5.242, 5.464, 21.655], [4.086, 7.21, 19.048], [0.04, 3.711, 23.605], [2.848, 3.71, 23.661], [6.453, 7.142, 19.978], [3.522, 1.826, 18.233], [5.212, 2.232, 19.486], [6.352, 3.785, 20.037], [6.658, 0.208, 22.139], [3.795, 9.636, 18.54], [0.513, 4.964, 17.807], [6.823, 0.312, 15.222], [2.848, 0.209, 23.661], [0.623, 6.023, 15.998], [10.493, 1.964, 21.648], [2.522, 8.96, 21.846], [1.459, 8.73, 17.861], [9.245, 5.459, 23.235], [6.657, 3.71, 22.138], [5.242, 1.965, 21.654], [2.295, 3.564, 18.242], [9.227, 3.675, 19.153], [2.847, 7.209, 23.66], [7.752, 0.545, 18.206], [2.52, 5.46, 21.848], [3.905, 1.466, 15.164], [8.645, 1.861, 16.716], [6.322, 9.968, 13.789], [2.074, 5.696, 14.413], [2.506, 6.354, 16.901], [3.148, 7.894, 17.688], [2.995, 3.744, 16.3], [3.79, 3.967, 19.511], [5.37, 5.069, 17.564], [6.466, 5.432, 16.277], [8.349, 1.172, 15.068], [6.68, 7.258, 16.156], [3.35, 5.349, 15.676], [4.786, 0.257, 13.395], [0.92, 7.844, 14.715], [4.897, 5.982, 15.141], [4.082, 9.187, 11.712], [8.372, 7.373, 12.506], [10.254, 2.256, 19.741], [9.423, 9.444, 17.775]]}, "structure_after_r2SCAN": {"cell_angstrom": [10.5, 10.5, 29.0], "elements": "O O Si Si O O O O O Si O O O Si Si Si O O Si O Si O O Si O Si O Si O O O O O O O Si Si O Si O Si Si Si O O O Si Si O Si O O O O Si O O Si O O O O O O Si O O O O O Si O Hf O O O O Hf Hf Hf O O O O O Hf O Hf O Hf O O O O Hf Hf O O Hf O O O Hf Hf Hf O O O O Hf O O Hf O O Hf Hf O O O O O O O O Hf O Hf O O O O Hf O O O Hf Hf O Hf O O Hf O Ac O Al O O Al O O O Al Al O Al O O O Ac O Al O", "tags": "01011100010100111110101100111011011000000010000101000001101110110101001122121222111121212111222212121112122211222112112212211112111212212221121211111111111111111111", "positions_angstrom": [[4.548, 9.423, 6.378], [9.856, 3.457, 9.458], [1.286, 8.733, 8.988], [0.365, 2.272, 9.919], [3.101, 2.638, 13.172], [3.532, 1.21, 10.85], [8.358, 1.677, 8.549], [8.595, 7.397, 7.842], [8.01, 4.345, 7.654], [5.365, 6.55, 10.062], [7.079, 8.586, 5.889], [1.514, 2.818, 10.928], [4.397, 6.359, 8.765], [4.321, 5.8, 7.269], [5.143, 7.538, 14.9], [2.459, 1.932, 11.931], [8.779, 8.636, 10.119], [8.075, 2.275, 13.459], [9.217, 6.044, 11.875], [0.946, 1.65, 8.531], [9.345, 7.338, 9.293], [2.76, 8.645, 8.3], [5.902, 1.28, 9.779], [5.479, 4.575, 11.283], [8.089, 6.135, 5.663], [7.242, 4.876, 6.309], [7.445, 9.813, 12.276], [4.467, 2.056, 9.828], [5.546, 8.33, 13.583], [6.336, 0.711, 5.407], [4.576, 5.932, 11.427], [2.535, 7.722, 12.157], [6.229, 2.314, 7.446], [4.042, 8.252, 15.804], [6.459, 5.295, 10.159], [0.662, 1.818, 6.92], [0.393, 9.435, 6.313], [3.767, 2.085, 8.38], [6.037, 2.273, 5.848], [2.039, 2.406, 6.344], [8.977, 3.139, 8.118], [6.831, 1.205, 8.447], [0.528, 10.367, 11.446], [0.237, 0.528, 6.014], [6.647, 10.227, 7.826], [4.456, 2.57, 5.708], [3.451, 2.866, 6.963], [8.57, 8.82, 11.741], [1.895, 8.942, 5.871], [1.554, 6.914, 13.051], [9.952, 2.892, 6.835], [6.951, 3.549, 5.337], [3.434, 4.455, 7.245], [9.718, 8.455, 5.72], [8.378, 7.651, 6.255], [4.598, 3.49, 10.489], [0.259, 6.231, 12.341], [3.227, 8.516, 6.726], [10.074, 9.33, 12.178], [10.173, 1.031, 10.717], [1.644, 0.563, 12.407], [3.613, 6.975, 6.398], [6.144, 3.914, 12.586], [5.746, 8.06, 10.233], [6.135, 9.835, 6.328], [9.097, 6.053, 10.25], [0.512, 7.299, 9.164], [8.596, 4.726, 12.547], [0.296, 9.447, 7.926], [5.799, 5.492, 6.703], [7.576, 3.78, 13.366], [1.468, 9.594, 10.331], [1.129, 0.227, 21.637], [4.964, 8.981, 21.158], [1.809, 0.17, 15.815], [-0.239, 0.23, 23.11], [8.947, 7.251, 18.828], [8.966, 1.976, 22.737], [1.128, 7.227, 21.636], [8.966, 8.975, 22.74], [0.838, 3.849, 19.594], [10.011, 4.425, 15.031], [0.688, 2.04, 17.862], [9.753, 10.548, 14.509], [5.009, 7.23, 23.116], [0.24, 9.312, 15.523], [7.821, 0.226, 23.165], [4.975, 5.511, 18.983], [2.241, 1.977, 21.353], [9.942, 5.452, 19.144], [0.963, 10.473, 19.503], [5.958, 0.337, 19.468], [-0.238, 7.229, 23.11], [7.821, 3.727, 23.164], [3.714, 8.975, 22.741], [6.378, 7.227, 21.642], [6.699, 9.108, 17.665], [10.214, 5.482, 21.152], [-0.112, 8.775, 19.001], [7.489, 1.977, 21.354], [7.259, 4.234, 14.936], [8.764, 0.936, 18.98], [8.052, 7.668, 17.072], [1.129, 3.727, 21.636], [5.206, 8.881, 19.03], [7.82, 7.226, 23.166], [5.01, 0.228, 23.114], [7.49, 5.478, 21.353], [5.984, 1.832, 17.307], [1.991, 0.33, 17.789], [7.492, 8.976, 21.354], [5.01, 3.728, 23.116], [3.713, 5.476, 22.742], [0.852, 7.1, 19.532], [7.868, 5.552, 17.031], [3.714, 1.975, 22.743], [8.91, 3.865, 16.54], [9.642, 7.396, 15.859], [10.214, 8.981, 21.153], [4.963, 5.481, 21.158], [3.901, 7.236, 18.586], [-0.239, 3.728, 23.108], [2.568, 3.728, 23.164], [6.224, 7.144, 19.526], [3.286, 1.85, 17.879], [5.024, 2.236, 18.98], [6.141, 3.79, 19.53], [6.378, 0.226, 21.642], [3.63, 9.651, 18.032], [0.294, 4.993, 17.342], [7.061, 0.057, 15.141], [2.569, 0.226, 23.164], [0.545, 6.006, 15.523], [10.214, 1.982, 21.151], [2.242, 8.977, 21.35], [1.297, 8.714, 17.424], [8.965, 5.476, 22.738], [6.377, 3.727, 21.642], [4.962, 1.982, 21.158], [2.044, 3.594, 17.854], [8.987, 3.675, 18.671], [2.568, 7.226, 23.163], [7.517, 0.525, 17.558], [2.241, 5.477, 21.352], [3.972, 1.54, 15.078], [8.568, 1.903, 16.289], [6.364, 9.928, 13.652], [2.088, 5.673, 14.03], [2.38, 6.326, 16.521], [2.982, 7.914, 17.224], [2.83, 3.749, 15.97], [3.573, 4.019, 19.064], [5.191, 5.044, 17.09], [6.372, 5.43, 15.896], [8.427, 1.116, 14.69], [6.566, 7.23, 15.693], [3.29, 5.316, 15.341], [4.914, 0.324, 13.302], [1.006, 7.85, 14.318], [4.825, 5.911, 14.697], [4.153, 9.254, 11.516], [8.393, 7.346, 12.412], [9.95, 2.227, 19.231], [9.286, 9.452, 17.236]]}, "run_times": ["melt and quench of 2 cells with the learned potential PET-MAD, 64 runs (164 atoms): 2,962 to 7,570 s each on 4 vCPUs (AMD EPYC).", "r²SCAN relaxation, 128 runs (164 atoms): 256 to 1,338 s each on 16 vCPUs (AMD EPYC, Intel Xeon).", "HSE06 single point, 4 runs (164 atoms): 573 to 1,251 s each on 16 vCPUs (AMD EPYC, Intel Xeon)."]}